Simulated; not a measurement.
{"formula": "PbDyCuSe3", "space_group": "Pnma", "property": "band gap under pressure", "method": {"name": "r²SCAN, from cells of slightly less and more volume with the shape and atoms relaxed, at 0 K", "program": "our DFT code", "known_error": "In our tests of r²SCAN on nine mostly stiff crystals without moments, the gap's dE/d ln V was on average 1.0 eV from the measured one and its dE/dP 7 meV per GPa, though a soft crystal's error per GPa can be many times that; none of those tests used our PAW files with 4f in the core."}, "notes": ["With 4f held in the core, the band edges are those of the other electrons, and the real crystal may have a 4f level between them.", "The slopes leave out spin–orbit coupling, which can change them.", "The remaining notes are on the crystal's structure and ground state.", "Dy is calculated as trivalent, with its 4f electrons held in the core, so their moment and levels are left out. Its PAW file is pslibrary's, regenerated with an added f projector that was set by agreement with VASP.", "r²SCAN puts Cu's and Ag's filled d levels too high, so such a compound's gap is typically 0.6 to 1.1 eV too narrow, and can close.", "With spin–orbit coupling a gap in r²SCAN is usually too narrow, so it needn't be nearer the real one than the gap without."], "caution": "Some of these results are doubtful; see the notes after them.", "values": {"gap_slope_with_pressure_meV_per_GPa": -8.3, "gap_slope_with_log_volume_eV": 0.43, "least_direct_gap_slope_with_log_volume_eV": -0.61, "hydrostatic_bulk_modulus_GPa": 52.6}, "structure": {"cell": {"a": 10.607, "b": 4.05, "c": 13.555}, "sites": [["Pb", "4c", 0.2219, 0.25, 0.004], ["Dy", "4c", 0.4795, 0.25, 0.2427], ["Cu", "4c", 0.2643, 0.25, 0.7215], ["Se", "4c", 0.0893, 0.25, 0.6066], ["Se", "4c", 0.2334, 0.25, 0.3293], ["Se", "4c", 0.453, 0.25, 0.6156]], "relaxed_in": "r²SCAN", "starting_structure": "a calculated one from the Materials Project"}, "ground_state": {"method": "r²SCAN", "program": "Our DFT code, and our DFT code for spin–orbit coupling", "energy_above_hull_meV_per_atom": 0, "band_gap_eV": 1.5, "band_gap_with_spin_orbit_eV": 1.1, "magnetic_order_without_4f_moments": "none"}, "notes_on_the_results": {"notes": ["With 2% less and more volume (steps of 0.02 in ln V), and the shape and atoms relaxed, the pressure changes by +1.10 and −1.00 GPa, which is a bulk modulus of 52.6 GPa. Each 1% of volume changes a by 0.32%, b by 0.27% and c by 0.41%.", "The r²SCAN gap changes by −8 meV when squeezed and by +10 meV when stretched, so dE/d ln V is 0.43 eV and dE/dP is −8.3 meV per GPa.", "The least direct gap changes by +11 meV when squeezed and by −13 meV when stretched, so its dE/d ln V is −0.61 eV and its dE/dP is 11.6 meV per GPa.", "A slope of under 1 eV in the volume is within the method's error, so even its sign is unsure.", "The remaining notes are on the crystal's structure and ground state.", "The earlier builds can't add it with PAW files that hold 4f electrons in the core. The two runs' gaps are 1.09 eV with the coupling and 1.49 eV without it, and the gap that is given adds that change to the ground state's own."]}, "run_times": {"this_property": ["Our DFT code, r²SCAN relaxation in a fixed cell, 6 runs (24 atoms, 72 k-points): from 35 s (4 steps) to 1.8 min (5 steps) on 16 vCPUs, summing to 6.2 min.", "Our DFT code, r²SCAN single point with band energies, 3 runs (24 atoms, 20 k-points, bands at 24 k-points): 10 to 15 s each on 16 vCPUs, summing to 39 s.", "Together these used 1.8 vCPU-hours."]}}